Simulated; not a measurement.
{"material": "Sc₃CoC₄ on InAs(001)", "family": "metallic compounds on III–V and II–VI semiconductors", "design": {"semiconductor": "InAs", "face": "(001)", "contact": "Sc3CoC4"}, "name": "Sc₃CoC₄ on InAs(001)", "semiconductor": "InAs", "semiconductor_face": "(001)", "contact": "Sc3CoC4", "contact_structure": "relaxed from COD 4109719", "contact_space_group": "Immm", "spin": "none, so any magnetic order is left out", "terminating_element": null, "segregated_element": null, "method": "Periodic cells of alternating semiconductor and contact, each with two interfaces and its own orientation of the contact, which takes the strain. The learned potential PET-MAD chose each cell's endings and arrangement. Our DFT code then relaxed all but the semiconductor's middle in r²SCAN (PAW, 480 eV). A barrier joins r²SCAN's Fermi level to the bulk's HSE06 band edges through the electrostatic potential in that middle, with spin–orbit coupling in the valence edge. It and the interface energy are means of the cell's two interfaces. The interface energy is against the bulk semiconductor and the strained contact, whose strain energy is the learned potential's, at the chemical potentials given, which are in the middle of any range that is left free, and against the pure element for any added atoms. That with no reservoir has each cell at the potentials that favour it least, of those that the two crystals allow. A relaxation has settled once its forces are under 0.12 eV/Å and the next step promises under 0.03 eV, or once they are under 0.35 eV/Å and two steps have gained under 0.03 eV.", "check_against_measurements": {"summary": "This method failed its comparison with measurements on such contacts. Against 47 published barriers of cleanly laid contacts on III–V crystals, nearly all pure metals and two on an antimony-covered face, it was 0.30 eV off (root mean square), and 0.19 eV too low on average. The difference between two contacts on one crystal was 0.22 eV off, which is worse than the 0.17 eV of predicting none, though the difference between two semiconductors under one metal did beat that. These compounds, the ordered alloys and interface energies are unchecked. So these values are this method's, and aren't known to be a real contact's.", "properties": {}}, "notes": ["arsenic's chemical potential is against its layers as r²SCAN relaxed them, which lie much further apart than in grey arsenic", "every interface is clean and at 0 K; the search lets the outer 3 to 4 Å of each crystal mix, which for a reactive metal can take up most or all of the contact, as that may be only 11 Å thick", "the search is short and can miss the lowest arrangement, and the barriers have no image lowering or band bending", "the k-mesh is shifted to leave out the zone's centre, so states at a band's very edge aren't sampled; a negative barrier means that the Fermi level lies in the band, and its size is rough", "VASP supplied the band edges' small steps from the k-mesh to the true extrema, and the spin–orbit shift"], "caution": "Some of these results are doubtful; see the notes after them.", "electron_barrier_eV": -0.64, "hole_barrier_eV": 0.89, "hse06_band_gap_eV": 0.25, "interface_energy_J_per_m2": -0.38, "interface_energy_with_no_reservoir_J_per_m2": 1.04, "values_are": "means over the cells", "cells_without_a_result": 0, "barrier_standard_error_eV": 0.11, "barrier_standard_error_is": "from these cells' scatter", "chemical_potentials_against_the_elements_eV": {"In": -0.39, "As": -0.39, "Sc": -0.54, "Co": -1.63, "C": -0.41}, "cells": [{"contact_face": "(101)", "contact_strains_percent": [4.5, 0.1], "area_angstrom2": 111.9, "formula": "C64As54Co16In48Sc62", "electron_barrier_eV": -0.82, "hole_barrier_eV": 1.06, "interface_energy_J_per_m2": -0.24, "rough_electron_barriers_at_the_semiconductors_upper_and_lower_faces_from_the_field_in_its_middle_eV": [-0.9, -0.73], "k_mesh": [4, 2, 1], "largest_force_eV_per_angstrom": 0.091, "relaxation_settled": true, "thickest_mixed_layer_angstrom": 1.5, "contact_atoms": 142, "contact_atoms_over_3.6_angstrom_from_the_semiconductors": 104, "structure_from_the_learned_potential": {"lattice_angstrom": [[8.638, 0.0, 0.0], [0.0, 12.957, 0.0], [-2.154, -5.908, 41.402]], "species": ["Sc", "Sc", "Sc", "Sc", "C", "C", "C", "C", "C", "C", "C", "C", "Co", "Co", "Co", "Co", "C", "C", "C", "C", "C", "C", "C", "C", "Sc", "Sc", "Sc", "Sc", "Sc", "Sc", "Sc", "Sc", "Sc", "Sc", "Sc", "Sc", "As", "As", "As", "As", "As", "As", "Sc", "In", "In", "In", "In", "In", "In", "As", "As", "As", "As", "As", "As", "In", "In", "In", "In", "In", "In", "As", "As", "As", "As", "As", "As", "In", "In", "In", "In", "In", "In", "As", "As", "As", "As", "As", "As", "In", "In", "In", "In", "In", "In", "As", "As", "As", "As", "As", "As", "In", "In", "In", "In", "In", "In", "As", "As", "As", "As", "As", "As", "In", "In", "In", "In", "In", "In", "As", "As", "As", "As", "As", "As", "In", "In", "In", "In", "In", "In", "As", "As", "As", "As", "As", "As", "In", "In", "In", "In", "In", "In", "Sc", "As", "As", "As", "As", "As", "As", "Sc", "Sc", "Sc", "Sc", "Sc", "Sc", "Sc", "Sc", "Sc", "Sc", "Sc", "Sc", "C", "C", "C", "C", "C", "C", "C", "C", "Co", "Co", "Co", "Co", "C", "C", "C", "C", "C", "C", "C", "C", "Sc", "Sc", "Sc", "Sc", "Sc", "Sc", "Sc", "Sc", "Sc", "Sc", "Sc", "Sc", "C", "C", "C", "C", "C", "C", "C", "C", "Co", "Co", "Co", "Co", "C", "C", "C", "C", "C", "C", "C", "C", "Sc", "Sc", "Sc", "Sc", "Sc", "Sc", "Sc", "Sc", "Sc", "Sc", "Sc", "Sc", "C", "C", "C", "C", "C", "C", "C", "C", "Co", "Co", "Co", "Co", "C", "C", "C", "C", "C", "C", "C", "C", "Sc", "Sc", "Sc", "Sc", "Sc", "Sc", "Sc", "Sc"], "cartesian_positions_angstrom": [[6.478, 5.076, -17.596], [2.158, 5.078, -17.589], [8.64, 11.558, -17.563], [4.313, 11.558, -17.562], [1.408, 2.846, -17.013], [2.904, 2.848, -17.007], [5.732, 2.835, -16.994], [7.218, 2.838, -16.988], [5.052, 9.32, -16.924], [7.898, 9.32, -16.925], [0.74, 9.322, -16.914], [3.572, 9.323, -16.912], [8.633, 1.351, -16.692], [4.322, 1.351, -16.691], [6.476, 7.839, -16.516], [2.158, 7.835, -16.52], [5.057, 6.329, -16.183], [7.894, 6.326, -16.184], [0.741, 6.331, -16.151], [3.573, 6.33, -16.153], [5.73, 12.855, -16.152], [7.22, 12.859, -16.144], [1.414, 12.854, -16.125], [2.894, 12.86, -16.106], [4.319, 4.07, -15.68], [8.638, 4.07, -15.68], [6.477, 10.599, -15.618], [2.156, 10.576, -15.572], [2.157, 1.896, -15.096], [6.477, 1.828, -15.059], [8.638, 8.2, -15.02], [4.314, 8.201, -15.019], [6.477, 5.997, -14.456], [8.638, 12.786, -14.463], [4.322, 12.788, -14.463], [2.159, 6.037, -14.43], [8.619, 10.36, -13.33], [4.348, 10.365, -13.332], [4.307, 2.398, -13.298], [0.015, 2.398, -13.298], [8.538, 6.564, -12.765], [4.412, 6.566, -12.765], [6.478, 8.733, -12.585], [6.481, 12.097, -12.469], [2.166, 10.706, -11.652], [2.161, 2.244, -11.59], [6.48, 2.327, -11.553], [2.157, 6.563, -11.195], [6.475, 6.324, -10.901], [2.16, 12.948, -10.184], [6.478, 0.101, -10.045], [6.48, 8.807, -9.963], [2.159, 4.279, -9.925], [2.159, 8.772, -9.871], [6.478, 4.128, -9.693], [0.032, 12.941, -8.514], [4.284, 12.941, -8.513], [4.353, 8.678, -8.372], [8.603, 8.677, -8.37], [4.239, 4.269, -8.28], [0.077, 4.269, -8.28], [4.303, 2.075, -6.887], [4.315, 6.491, -6.894], [4.322, 10.842, -6.907], [0.017, 2.075, -6.887], [0.005, 6.491, -6.894], [-0.001, 10.843, -6.908], [6.478, 10.797, -5.344], [6.478, 2.16, -5.344], [6.478, 6.478, -5.344], [2.16, 10.797, -5.344], [2.16, 2.16, -5.344], [2.16, 6.478, -5.344], [6.478, 0.0, -3.818], [6.478, 4.319, -3.818], [6.478, 8.638, -3.818], [2.16, 0.0, -3.818], [2.16, 4.319, -3.818], [2.16, 8.638, -3.818], [0.0, 8.638, -2.29], [0.0, 0.0, -2.29], [0.0, 4.319, -2.29], [4.319, 8.638, -2.29], [4.319, 0.0, -2.29], [4.319, 4.319, -2.29], [0.0, 10.797, -0.764], [0.0, 2.16, -0.764], [0.0, 6.478, -0.764], [4.319, 10.797, -0.764], [4.319, 2.16, -0.764], [4.319, 6.478, -0.764], [2.16, 6.478, 0.764], [2.16, 10.797, 0.764], [2.16, 2.16, 0.764], [6.478, 6.478, 0.764], [6.478, 10.797, 0.764], [6.478, 2.16, 0.764], [2.16, 8.638, 2.29], [2.16, 0.0, 2.29], [2.16, 4.319, 2.29], [6.478, 8.638, 2.29], [6.478, 0.0, 2.29], [6.478, 4.319, 2.29], [4.319, 4.319, 3.818], [4.319, 8.638, 3.818], [4.319, 0.0, 3.818], [0.0, 4.319, 3.818], [0.0, 8.638, 3.818], [0.0, 0.0, 3.818], [4.319, 6.478, 5.344], [4.319, 10.797, 5.344], [4.319, 2.16, 5.344], [0.0, 6.478, 5.344], [0.0, 10.797, 5.344], [0.0, 2.16, 5.344], [6.478, 2.073, 6.882], [6.478, 6.512, 6.873], [6.478, 10.779, 6.804], [2.16, 2.092, 6.821], [2.159, 6.51, 6.88], [2.159, 10.798, 6.807], [6.479, 12.844, 8.407], [6.48, 8.714, 8.411], [6.479, 4.301, 8.38], [2.161, 8.724, 8.427], [2.159, -0.031, 8.44], [2.159, 4.21, 8.526], [4.33, 8.947, 9.906], [8.631, 8.947, 9.907], [8.547, 4.613, 9.941], [4.411, 4.614, 9.94], [4.388, 12.907, 10.014], [8.567, 12.908, 10.016], [2.156, 2.06, 10.449], [8.634, 6.769, 11.389], [4.314, 6.77, 11.389], [4.331, 10.74, 11.929], [8.622, 10.738, 11.933], [4.225, 2.933, 12.076], [0.091, 2.932, 12.078], [4.291, 0.475, 12.922], [0.032, 0.472, 12.923], [2.156, 7.294, 12.968], [6.475, 7.286, 12.969], [4.305, 5.134, 13.581], [0.009, 5.134, 13.58], [2.158, 11.364, 13.625], [6.476, 11.368, 13.625], [6.477, 2.708, 14.059], [2.157, 2.717, 14.091], [4.319, 9.221, 14.295], [-0.003, 9.221, 14.296], [7.214, 0.428, 14.606], [5.736, 0.427, 14.613], [2.895, 0.418, 14.635], [1.418, 0.418, 14.642], [3.575, 6.986, 14.748], [7.894, 6.984, 14.75], [0.74, 6.986, 14.754], [5.059, 6.985, 14.754], [6.477, 5.468, 15.057], [2.158, 5.481, 15.084], [4.319, 11.953, 15.218], [0.001, 11.952, 15.218], [7.893, 3.986, 15.453], [5.058, 3.989, 15.455], [3.582, 3.993, 15.475], [0.732, 3.996, 15.478], [2.902, 10.468, 15.581], [1.412, 10.467, 15.582], [5.731, 10.467, 15.582], [7.22, 10.468, 15.582], [4.321, 1.739, 16.074], [-0.003, 1.739, 16.074], [2.16, 8.231, 16.162], [6.478, 8.228, 16.162], [6.478, 12.449, 16.723], [-0.005, 5.948, 16.74], [2.159, 12.446, 16.73], [4.322, 5.948, 16.74], [4.32, 10.188, 17.402], [6.48, 3.707, 17.317], [0.001, 10.188, 17.402], [2.16, 3.709, 17.325], [5.755, 1.46, 17.91], [7.918, 7.913, 17.975], [1.436, 1.46, 17.913], [3.6, 7.914, 17.974], [5.036, 7.914, 17.977], [7.2, 1.461, 17.913], [0.716, 7.914, 17.976], [2.879, 1.461, 17.916], [6.478, 6.443, 18.371], [-0.001, 12.939, 18.316], [2.159, 6.442, 18.366], [4.32, 12.939, 18.316], [5.759, 11.467, 18.774], [7.913, 4.967, 18.765], [1.439, 11.466, 18.778], [3.596, 4.968, 18.767], [5.042, 4.968, 18.769], [7.197, 11.469, 18.779], [0.722, 4.97, 18.772], [2.877, 11.467, 18.782], [6.481, 9.188, 19.372], [0.001, 2.716, 19.346], [2.161, 9.187, 19.373], [4.322, 2.716, 19.345], [6.48, 0.476, 19.958], [0.002, 6.917, 19.998], [2.159, 0.475, 19.96], [4.319, 6.917, 19.997], [4.322, 11.176, 20.581], [6.481, 4.675, 20.594], [0.002, 11.177, 20.583], [2.162, 4.675, 20.594], [5.757, 2.422, 21.18], [7.92, 8.898, 21.171], [1.438, 2.424, 21.183], [3.601, 8.897, 21.169], [5.038, 8.898, 21.17], [7.2, 2.425, 21.184], [0.719, 8.899, 21.173], [2.881, 2.423, 21.181], [6.481, 7.426, 21.62], [0.001, 0.959, 21.59], [2.161, 7.426, 21.622], [4.32, 0.954, 21.576], [5.759, 12.443, 21.984], [7.917, 5.936, 22.018], [1.44, 12.443, 21.988], [3.598, 5.932, 22.017], [5.042, 5.933, 22.018], [7.2, 12.445, 21.99], [0.723, 5.937, 22.022], [2.881, 12.444, 21.988], [6.481, 10.177, 22.564], [0.004, 3.684, 22.616], [2.165, 10.177, 22.564], [4.322, 3.679, 22.613], [6.479, 1.442, 23.231], [0.003, 7.91, 23.219], [2.164, 1.443, 23.231], [4.322, 7.902, 23.215]]}, "structure_relaxed_in_r2scan": {"lattice_angstrom": [[8.638, 0.0, 0.0], [0.0, 12.957, 0.0], [-2.155, -5.723, 41.502]], "species": ["Sc", "Sc", "Sc", "Sc", "C", "C", "C", "C", "C", "C", "C", "C", "Co", "Co", "Co", "Co", "C", "C", "C", "C", "C", "C", "C", "C", "Sc", "Sc", "Sc", "Sc", "Sc", "Sc", "Sc", "Sc", "Sc", "Sc", "Sc", "Sc", "As", "As", "As", "As", "As", "As", "Sc", "In", "In", "In", "In", "In", "In", "As", "As", "As", "As", "As", "As", "In", "In", "In", "In", "In", "In", "As", "As", "As", "As", "As", "As", "In", "In", "In", "In", "In", "In", "As", "As", "As", "As", "As", "As", "In", "In", "In", "In", "In", "In", "As", "As", "As", "As", "As", "As", "In", "In", "In", "In", "In", "In", "As", "As", "As", "As", "As", "As", "In", "In", "In", "In", "In", "In", "As", "As", "As", "As", "As", "As", "In", "In", "In", "In", "In", "In", "As", "As", "As", "As", "As", "As", "In", "In", "In", "In", "In", "In", "Sc", "As", "As", "As", "As", "As", "As", "Sc", "Sc", "Sc", "Sc", "Sc", "Sc", "Sc", "Sc", "Sc", "Sc", "Sc", "Sc", "C", "C", "C", "C", "C", "C", "C", "C", "Co", "Co", "Co", "Co", "C", "C", "C", "C", "C", "C", "C", "C", "Sc", "Sc", "Sc", "Sc", "Sc", "Sc", "Sc", "Sc", "Sc", "Sc", "Sc", "Sc", "C", "C", "C", "C", "C", "C", "C", "C", "Co", "Co", "Co", "Co", "C", "C", "C", "C", "C", "C", "C", "C", "Sc", "Sc", "Sc", "Sc", "Sc", "Sc", "Sc", "Sc", "Sc", "Sc", "Sc", "Sc", "C", "C", "C", "C", "C", "C", "C", "C", "Co", "Co", "Co", "Co", "C", "C", "C", "C", "C", "C", "C", "C", "Sc", "Sc", "Sc", "Sc", "Sc", "Sc", "Sc", "Sc"], "cartesian_positions_angstrom": [[6.475, 4.966, -17.592], [2.155, 4.961, -17.586], [8.638, 11.474, -17.588], [4.311, 11.475, -17.588], [1.421, 2.712, -17.047], [2.889, 2.711, -17.047], [5.744, 2.696, -17.006], [7.205, 2.696, -17.007], [5.041, 9.218, -16.93], [7.908, 9.219, -16.93], [0.732, 9.228, -16.908], [3.578, 9.227, -16.908], [8.634, 1.267, -16.63], [4.315, 1.267, -16.63], [6.474, 7.737, -16.485], [2.156, 7.747, -16.461], [5.038, 6.242, -16.204], [7.911, 6.242, -16.205], [0.724, 6.254, -16.172], [3.587, 6.253, -16.171], [5.743, 12.79, -16.145], [7.207, 12.791, -16.145], [1.429, 12.8, -16.159], [2.88, 12.799, -16.162], [4.31, 3.986, -15.681], [8.639, 3.986, -15.68], [6.474, 10.554, -15.551], [2.155, 10.536, -15.502], [2.155, 1.883, -15.062], [6.474, 1.778, -15.013], [8.62, 8.123, -15.021], [4.328, 8.122, -15.02], [6.475, 5.826, -14.43], [8.687, 12.737, -14.412], [4.261, 12.737, -14.414], [2.155, 5.861, -14.402], [8.441, 10.266, -13.404], [4.508, 10.265, -13.404], [4.294, 2.429, -13.258], [0.018, 2.428, -13.257], [8.512, 6.502, -12.746], [4.438, 6.502, -12.746], [6.474, 8.628, -12.573], [6.474, 12.077, -12.484], [2.156, 11.447, -12.191], [2.156, 2.362, -11.531], [6.475, 2.261, -11.539], [2.156, 6.8, -11.211], [6.476, 6.255, -10.853], [2.158, 13.093, -10.035], [6.476, 0.027, -10.001], [6.477, 8.76, -9.922], [2.158, 4.473, -9.907], [2.158, 9.143, -10.106], [6.477, 4.07, -9.615], [0.024, 12.966, -8.476], [4.292, 12.967, -8.476], [4.242, 8.733, -8.491], [8.712, 8.734, -8.492], [4.218, 4.332, -8.267], [0.098, 4.332, -8.266], [4.306, 2.121, -6.852], [4.305, 6.572, -6.884], [4.319, 10.838, -6.882], [0.012, 2.121, -6.852], [0.014, 6.573, -6.884], [-0.001, 10.838, -6.882], [6.478, 10.797, -5.344], [6.478, 2.16, -5.344], [6.478, 6.478, -5.344], [2.16, 10.797, -5.344], [2.16, 2.16, -5.344], [2.16, 6.478, -5.344], [6.478, 0.0, -3.818], [6.478, 4.319, -3.818], [6.478, 8.638, -3.818], [2.16, 0.0, -3.818], [2.16, 4.319, -3.818], [2.16, 8.638, -3.818], [0.0, 8.638, -2.29], [0.0, 0.0, -2.29], [0.0, 4.319, -2.29], [4.319, 8.638, -2.29], [4.319, 0.0, -2.29], [4.319, 4.319, -2.29], [0.0, 10.797, -0.764], [0.0, 2.16, -0.764], [0.0, 6.478, -0.764], [4.319, 10.797, -0.764], [4.319, 2.16, -0.764], [4.319, 6.478, -0.764], [2.16, 6.478, 0.764], [2.16, 10.797, 0.764], [2.16, 2.16, 0.764], [6.478, 6.478, 0.764], [6.478, 10.797, 0.764], [6.478, 2.16, 0.764], [2.16, 8.638, 2.29], [2.16, 0.0, 2.29], [2.16, 4.319, 2.29], [6.478, 8.638, 2.29], [6.478, 0.0, 2.29], [6.478, 4.319, 2.29], [4.319, 4.319, 3.818], [4.319, 8.638, 3.818], [4.319, 0.0, 3.818], [0.0, 4.319, 3.818], [0.0, 8.638, 3.818], [0.0, 0.0, 3.818], [4.319, 6.478, 5.344], [4.319, 10.797, 5.344], [4.319, 2.16, 5.344], [0.0, 6.478, 5.344], [0.0, 10.797, 5.344], [0.0, 2.16, 5.344], [6.478, 2.07, 6.887], [6.478, 6.473, 6.896], [6.478, 10.738, 6.807], [2.16, 2.087, 6.84], [2.16, 6.464, 6.926], [2.16, 10.785, 6.835], [6.478, 12.826, 8.357], [6.478, 8.672, 8.396], [6.479, 4.268, 8.398], [2.16, 8.694, 8.413], [2.158, -0.03, 8.398], [2.16, 4.188, 8.516], [4.327, 8.956, 9.922], [8.63, 8.956, 9.922], [8.564, 4.514, 9.987], [4.394, 4.515, 9.987], [4.421, 12.882, 10.017], [8.534, 12.882, 10.018], [2.16, 1.862, 10.578], [8.642, 6.733, 11.346], [4.315, 6.733, 11.346], [4.338, 10.655, 11.979], [8.62, 10.653, 11.98], [4.264, 2.894, 12.112], [0.056, 2.895, 12.113], [4.224, 0.407, 12.873], [0.096, 0.406, 12.874], [2.16, 7.352, 12.953], [6.479, 7.33, 12.946], [4.302, 5.13, 13.565], [0.017, 5.131, 13.565], [2.159, 11.325, 13.617], [6.479, 11.331, 13.619], [6.478, 2.678, 14.016], [2.16, 2.67, 14.046], [4.308, 9.195, 14.342], [0.011, 9.194, 14.343], [7.206, 0.398, 14.597], [5.751, 0.398, 14.597], [2.882, 0.385, 14.709], [1.437, 0.386, 14.711], [3.584, 6.972, 14.767], [7.906, 6.973, 14.762], [0.736, 6.973, 14.768], [5.051, 6.972, 14.761], [6.479, 5.466, 15.016], [2.16, 5.473, 15.05], [4.316, 11.925, 15.175], [0.003, 11.925, 15.175], [7.906, 4.005, 15.463], [5.051, 4.005, 15.463], [3.595, 4.006, 15.482], [0.724, 4.006, 15.482], [2.89, 10.49, 15.616], [1.429, 10.49, 15.617], [5.746, 10.491, 15.603], [7.212, 10.492, 15.604], [4.32, 1.732, 16.1], [-0.001, 1.732, 16.099], [2.16, 8.224, 16.188], [6.478, 8.224, 16.178], [6.479, 12.477, 16.76], [-0.006, 5.98, 16.764], [2.159, 12.467, 16.795], [4.325, 5.979, 16.764], [4.322, 10.214, 17.445], [6.478, 3.722, 17.337], [-0.003, 10.215, 17.445], [2.16, 3.725, 17.343], [5.75, 1.472, 17.952], [7.916, 7.93, 18.01], [1.433, 1.476, 17.965], [3.599, 7.93, 18.013], [5.041, 7.93, 18.01], [7.207, 1.472, 17.955], [0.72, 7.93, 18.013], [2.886, 1.476, 17.964], [6.479, 6.465, 18.394], [-0.004, 12.966, 18.37], [2.16, 6.461, 18.391], [4.324, 12.964, 18.367], [5.76, 11.517, 18.819], [7.913, 5.004, 18.794], [1.439, 11.509, 18.828], [3.596, 5.004, 18.795], [5.044, 5.004, 18.794], [7.197, 11.517, 18.82], [0.723, 5.005, 18.796], [2.88, 11.51, 18.829], [6.479, 9.215, 19.424], [0.0, 2.751, 19.398], [2.159, 9.215, 19.424], [4.319, 2.75, 19.398], [6.479, 0.532, 20.015], [0.002, 6.956, 20.039], [2.159, 0.525, 20.018], [4.318, 6.955, 20.038], [4.319, 11.232, 20.646], [6.478, 4.72, 20.645], [0.0, 11.23, 20.647], [2.16, 4.721, 20.644], [5.752, 2.472, 21.256], [7.918, 8.934, 21.232], [1.434, 2.474, 21.262], [3.599, 8.93, 21.236], [5.038, 8.93, 21.236], [7.205, 2.474, 21.26], [0.721, 8.934, 21.233], [2.885, 2.472, 21.257], [6.477, 7.474, 21.672], [-0.0, 1.017, 21.68], [2.162, 7.475, 21.675], [4.319, 1.014, 21.676], [5.759, 12.511, 22.058], [7.912, 6.004, 22.079], [1.439, 12.51, 22.063], [3.592, 6.004, 22.079], [5.045, 6.004, 22.08], [7.199, 12.512, 22.061], [0.727, 6.004, 22.079], [2.88, 12.51, 22.06], [6.475, 10.228, 22.638], [0.0, 3.755, 22.702], [2.163, 10.228, 22.639], [4.319, 3.751, 22.699], [6.482, 1.515, 23.292], [-0.001, 7.978, 23.264], [2.156, 1.512, 23.293], [4.32, 7.964, 23.274]]}}, {"contact_face": "(001)", "contact_strains_percent": [0.1, -5.6], "area_angstrom2": 111.9, "formula": "C64As50Co16In43Sc65", "electron_barrier_eV": -0.43, "hole_barrier_eV": 0.68, "interface_energy_J_per_m2": -0.3, "rough_electron_barriers_at_the_semiconductors_upper_and_lower_faces_from_the_field_in_its_middle_eV": [-0.51, -0.35], "k_mesh": [4, 2, 1], "largest_force_eV_per_angstrom": 0.067, "relaxation_settled": true, "thickest_mixed_layer_angstrom": 0.9, "contact_atoms": 145, "contact_atoms_over_3.6_angstrom_from_the_semiconductors": 113, "structure_from_the_learned_potential": {"lattice_angstrom": [[8.638, 0.0, 0.0], [0.0, 12.957, 0.0], [0.956, 0.239, 38.292]], "species": ["C", "C", "C", "C", "C", "C", "C", "C", "C", "C", "C", "C", "C", "C", "C", "C", "Sc", "Sc", "Sc", "Sc", "Sc", "Sc", "Sc", "Sc", "Sc", "Sc", "Sc", "Sc", "Sc", "Sc", "Sc", "Sc", "As", "As", "As", "As", "As", "As", "As", "In", "In", "In", "In", "In", "In", "In", "As", "As", "As", "As", "As", "As", "In", "In", "In", "In", "In", "In", "As", "As", "As", "As", "As", "As", "In", "In", "In", "In", "In", "In", "As", "As", "As", "As", "As", "As", "In", "In", "In", "In", "In", "In", "As", "As", "As", "As", "As", "As", "In", "In", "In", "In", "In", "In", "As", "As", "As", "As", "As", "As", "In", "In", "In", "In", "In", "In", "As", "As", "As", "As", "As", "As", "In", "In", "In", "In", "In", "In", "Sc", "As", "As", "As", "As", "As", "As", "As", "Sc", "Sc", "Sc", "Sc", "Sc", "Sc", "Sc", "Sc", "Sc", "Sc", "Sc", "Sc", "Sc", "Sc", "Sc", "Sc", "C", "C", "C", "C", "C", "C", "C", "C", "C", "C", "C", "C", "C", "C", "C", "C", "Co", "Co", "Co", "Co", "Co", "Co", "Co", "Co", "Sc", "Sc", "Sc", "Sc", "Sc", "Sc", "Sc", "Sc", "C", "C", "C", "C", "C", "C", "C", "C", "C", "C", "C", "C", "C", "C", "C", "C", "Sc", "Sc", "Sc", "Sc", "Sc", "Sc", "Sc", "Sc", "Sc", "Sc", "Sc", "Sc", "Sc", "Sc", "Sc", "Sc", "C", "C", "C", "C", "C", "C", "C", "C", "C", "C", "C", "C", "C", "C", "C", "C", "Co", "Co", "Co", "Co", "Co", "Co", "Co", "Co", "Sc", "Sc", "Sc", "Sc", "Sc", "Sc", "Sc", "Sc"], "cartesian_positions_angstrom": [[7.905, 8.13, -13.836], [5.036, 8.131, -13.833], [7.909, 4.855, -13.827], [3.607, 8.108, -13.826], [5.033, 4.856, -13.824], [0.697, 8.108, -13.823], [3.604, 4.884, -13.82], [3.584, 11.351, -13.798], [0.7, 4.886, -13.817], [7.925, 11.37, -13.8], [0.719, 11.353, -13.796], [5.016, 11.372, -13.795], [7.924, 1.622, -13.792], [3.586, 1.636, -13.791], [0.718, 1.639, -13.789], [5.017, 1.625, -13.787], [6.472, 6.493, -13.235], [2.153, 6.501, -13.199], [6.472, 9.766, -13.179], [2.152, 9.698, -13.172], [2.153, 3.294, -13.165], [6.472, 3.229, -13.158], [2.153, 0.018, -13.125], [6.472, 0.019, -13.118], [4.211, 11.325, -11.477], [4.404, 8.115, -11.49], [8.535, 8.114, -11.488], [0.089, 11.324, -11.479], [8.564, 4.896, -11.479], [4.375, 4.897, -11.479], [0.102, 1.66, -11.459], [4.198, 1.66, -11.457], [6.47, 6.487, -10.614], [2.154, 6.573, -10.532], [6.469, 9.974, -10.535], [6.472, 3.024, -10.513], [2.152, 3.439, -10.504], [2.151, 9.515, -10.497], [2.149, 12.932, -10.386], [6.469, 0.018, -10.164], [4.404, 8.618, -8.504], [8.533, 8.611, -8.501], [4.377, 4.324, -8.507], [8.571, 4.318, -8.506], [0.02, -0.009, -8.354], [4.28, 12.952, -8.355], [4.288, 2.181, -6.909], [4.322, 6.47, -6.875], [4.29, 10.767, -6.909], [0.032, 2.177, -6.908], [0.001, 6.465, -6.873], [0.029, 10.763, -6.908], [6.478, 10.797, -5.344], [6.478, 2.16, -5.344], [6.478, 6.478, -5.344], [2.16, 10.797, -5.344], [2.16, 2.16, -5.344], [2.16, 6.478, -5.344], [6.478, 0.0, -3.818], [6.478, 4.319, -3.818], [6.478, 8.638, -3.818], [2.16, 0.0, -3.818], [2.16, 4.319, -3.818], [2.16, 8.638, -3.818], [0.0, 8.638, -2.29], [0.0, 0.0, -2.29], [0.0, 4.319, -2.29], [4.319, 8.638, -2.29], [4.319, 0.0, -2.29], [4.319, 4.319, -2.29], [0.0, 10.797, -0.764], [0.0, 2.16, -0.764], [0.0, 6.478, -0.764], [4.319, 10.797, -0.764], [4.319, 2.16, -0.764], [4.319, 6.478, -0.764], [2.16, 6.478, 0.764], [2.16, 10.797, 0.764], [2.16, 2.16, 0.764], [6.478, 6.478, 0.764], [6.478, 10.797, 0.764], [6.478, 2.16, 0.764], [2.16, 8.638, 2.29], [2.16, 0.0, 2.29], [2.16, 4.319, 2.29], [6.478, 8.638, 2.29], [6.478, 0.0, 2.29], [6.478, 4.319, 2.29], [4.319, 4.319, 3.818], [4.319, 8.638, 3.818], [4.319, 0.0, 3.818], [0.0, 4.319, 3.818], [0.0, 8.638, 3.818], [0.0, 0.0, 3.818], [4.319, 6.478, 5.344], [4.319, 10.797, 5.344], [4.319, 2.16, 5.344], [0.0, 6.478, 5.344], [0.0, 10.797, 5.344], [0.0, 2.16, 5.344], [6.49, 2.245, 6.84], [6.492, 6.501, 6.794], [6.483, 10.933, 6.828], [2.181, 2.142, 6.852], [2.105, 6.494, 6.912], [2.17, 10.718, 6.919], [5.855, 8.704, 8.127], [6.573, 4.386, 8.398], [6.819, 0.094, 8.42], [2.154, 4.251, 8.445], [2.448, -0.012, 8.441], [1.606, 8.641, 8.544], [4.363, 5.069, 9.625], [3.899, 7.865, 9.717], [4.689, 0.155, 9.892], [0.369, 12.946, 10.011], [0.06, 4.076, 10.037], [7.272, 8.294, 10.165], [1.2, 8.387, 11.216], [0.904, 1.906, 11.949], [5.243, 1.926, 11.955], [0.958, 11.109, 11.974], [5.258, 11.585, 12.04], [0.986, 5.667, 12.057], [5.307, 4.966, 12.129], [5.23, 8.439, 12.17], [7.453, 0.232, 12.953], [3.049, 3.508, 12.959], [7.488, 3.515, 12.962], [3.062, 0.244, 12.966], [3.291, 6.725, 13.026], [7.302, 6.776, 13.008], [7.352, 9.954, 13.05], [3.204, 9.994, 13.106], [0.976, 8.34, 14.571], [0.943, 11.572, 14.644], [0.94, 1.871, 14.634], [5.262, 1.869, 14.643], [0.95, 5.146, 14.669], [5.272, 11.613, 14.713], [5.274, 5.092, 14.738], [5.275, 8.357, 14.781], [3.805, 3.475, 15.281], [3.806, 0.263, 15.282], [8.146, 0.24, 15.277], [6.719, 0.266, 15.286], [6.727, 3.469, 15.292], [2.378, 3.497, 15.289], [8.154, 3.505, 15.29], [2.378, 0.242, 15.289], [8.148, 6.754, 15.314], [8.157, 9.953, 15.319], [2.404, 6.739, 15.333], [6.72, 6.729, 15.34], [6.723, 9.982, 15.342], [3.833, 6.728, 15.355], [2.388, 9.965, 15.344], [3.827, 9.986, 15.363], [5.276, 9.998, 16.89], [0.957, 9.96, 16.85], [5.273, 0.276, 16.848], [0.953, 0.262, 16.835], [5.275, 3.466, 16.851], [0.954, 3.488, 16.838], [5.277, 6.721, 16.889], [0.958, 6.754, 16.849], [3.1, 11.603, 16.867], [7.447, 11.599, 16.861], [3.102, 1.873, 16.846], [7.442, 1.871, 16.845], [3.105, 5.103, 16.869], [7.446, 5.109, 16.866], [3.103, 8.356, 16.886], [7.453, 8.357, 16.877], [6.709, 9.983, 18.374], [2.388, 9.981, 18.376], [6.707, 0.26, 18.359], [2.385, 0.262, 18.361], [6.707, 3.481, 18.359], [2.386, 3.482, 18.359], [6.71, 6.726, 18.373], [2.388, 6.726, 18.372], [3.835, 9.985, 18.381], [8.156, 9.982, 18.373], [3.832, 0.264, 18.364], [8.154, 0.26, 18.359], [3.834, 3.481, 18.363], [8.155, 3.485, 18.358], [3.836, 6.725, 18.377], [8.157, 6.73, 18.372], [5.271, 11.604, 19.167], [0.953, 11.599, 19.161], [5.271, 1.873, 19.163], [0.952, 1.874, 19.159], [5.273, 5.104, 19.162], [0.953, 5.11, 19.157], [5.274, 8.356, 19.167], [0.954, 8.356, 19.168], [3.111, 9.984, 20.635], [7.431, 9.988, 20.632], [3.109, 0.262, 20.633], [7.431, 0.262, 20.629], [3.11, 3.492, 20.628], [7.431, 3.488, 20.627], [3.112, 6.735, 20.63], [7.431, 6.735, 20.632], [1.673, 11.606, 21.431], [5.992, 11.609, 21.432], [1.673, 1.873, 21.431], [5.991, 1.87, 21.431], [1.673, 5.107, 21.421], [5.993, 5.103, 21.422], [1.674, 8.361, 21.424], [5.994, 8.364, 21.424], [4.546, 11.606, 21.433], [0.228, 11.607, 21.43], [4.546, 1.871, 21.432], [0.228, 1.869, 21.43], [4.546, 5.104, 21.422], [0.226, 5.102, 21.421], [4.546, 8.36, 21.424], [0.226, 8.363, 21.423], [3.113, 11.603, 22.945], [7.432, 11.624, 22.94], [3.113, 1.878, 22.946], [7.432, 1.862, 22.944], [3.113, 5.116, 22.92], [7.432, 5.086, 22.916], [3.113, 8.357, 22.919], [7.432, 8.382, 22.913], [0.961, 0.261, 22.955], [5.264, 0.261, 22.955], [0.955, 3.487, 22.94], [5.27, 3.486, 22.94], [0.947, 6.734, 22.92], [5.277, 6.734, 22.92], [0.955, 9.986, 22.935], [5.27, 9.987, 22.935]]}, "structure_relaxed_in_r2scan": {"lattice_angstrom": [[8.638, 0.0, 0.0], [0.0, 12.957, 0.0], [1.051, 0.217, 38.322]], "species": ["C", "C", "C", "C", "C", "C", "C", "C", "C", "C", "C", "C", "C", "C", "C", "C", "Sc", "Sc", "Sc", "Sc", "Sc", "Sc", "Sc", "Sc", "Sc", "Sc", "Sc", "Sc", "Sc", "Sc", "Sc", "Sc", "As", "As", "As", "As", "As", "As", "As", "In", "In", "In", "In", "In", "In", "In", "As", "As", "As", "As", "As", "As", "In", "In", "In", "In", "In", "In", "As", "As", "As", "As", "As", "As", "In", "In", "In", "In", "In", "In", "As", "As", "As", "As", "As", "As", "In", "In", "In", "In", "In", "In", "As", "As", "As", "As", "As", "As", "In", "In", "In", "In", "In", "In", "As", "As", "As", "As", "As", "As", "In", "In", "In", "In", "In", "In", "As", "As", "As", "As", "As", "As", "In", "In", "In", "In", "In", "In", "Sc", "As", "As", "As", "As", "As", "As", "As", "Sc", "Sc", "Sc", "Sc", "Sc", "Sc", "Sc", "Sc", "Sc", "Sc", "Sc", "Sc", "Sc", "Sc", "Sc", "Sc", "C", "C", "C", "C", "C", "C", "C", "C", "C", "C", "C", "C", "C", "C", "C", "C", "Co", "Co", "Co", "Co", "Co", "Co", "Co", "Co", "Sc", "Sc", "Sc", "Sc", "Sc", "Sc", "Sc", "Sc", "C", "C", "C", "C", "C", "C", "C", "C", "C", "C", "C", "C", "C", "C", "C", "C", "Sc", "Sc", "Sc", "Sc", "Sc", "Sc", "Sc", "Sc", "Sc", "Sc", "Sc", "Sc", "Sc", "Sc", "Sc", "Sc", "C", "C", "C", "C", "C", "C", "C", "C", "C", "C", "C", "C", "C", "C", "C", "C", "Co", "Co", "Co", "Co", "Co", "Co", "Co", "Co", "Sc", "Sc", "Sc", "Sc", "Sc", "Sc", "Sc", "Sc"], "cartesian_positions_angstrom": [[7.922, 8.123, -13.83], [5.033, 8.123, -13.83], [7.922, 4.864, -13.83], [3.616, 8.107, -13.819], [5.034, 4.865, -13.831], [0.701, 8.108, -13.82], [3.616, 4.878, -13.82], [3.599, 11.352, -13.821], [0.701, 4.879, -13.819], [7.939, 11.354, -13.814], [0.718, 11.353, -13.821], [5.016, 11.355, -13.814], [7.939, 1.632, -13.814], [3.599, 1.636, -13.82], [0.718, 1.637, -13.821], [5.017, 1.632, -13.814], [6.478, 6.494, -13.199], [2.159, 6.493, -13.165], [6.478, 9.744, -13.166], [2.159, 9.702, -13.17], [2.159, 3.285, -13.168], [6.478, 3.243, -13.167], [2.159, 0.016, -13.13], [6.478, 0.015, -13.132], [4.254, 11.355, -11.519], [4.385, 8.115, -11.509], [8.57, 8.115, -11.509], [0.064, 11.355, -11.52], [8.568, 4.871, -11.508], [4.388, 4.871, -11.508], [0.061, 1.632, -11.518], [4.257, 1.632, -11.518], [6.478, 6.495, -10.564], [2.159, 6.486, -10.493], [6.478, 9.935, -10.533], [6.478, 3.052, -10.533], [2.159, 3.39, -10.493], [2.158, 9.604, -10.496], [2.159, 12.974, -10.419], [6.478, 0.01, -10.185], [4.384, 8.589, -8.534], [8.573, 8.589, -8.534], [4.386, 4.369, -8.53], [8.57, 4.37, -8.53], [0.0, 0.0, -8.354], [4.318, 12.957, -8.354], [4.296, 2.211, -6.895], [4.32, 6.48, -6.838], [4.296, 10.746, -6.895], [0.023, 2.211, -6.895], [-0.0, 6.48, -6.838], [0.023, 10.746, -6.895], [6.478, 10.797, -5.344], [6.478, 2.16, -5.344], [6.478, 6.478, -5.344], [2.16, 10.797, -5.344], [2.16, 2.16, -5.344], [2.16, 6.478, -5.344], [6.478, 0.0, -3.818], [6.478, 4.319, -3.818], [6.478, 8.638, -3.818], [2.16, 0.0, -3.818], [2.16, 4.319, -3.818], [2.16, 8.638, -3.818], [0.0, 8.638, -2.29], [0.0, 0.0, -2.29], [0.0, 4.319, -2.29], [4.319, 8.638, -2.29], [4.319, 0.0, -2.29], [4.319, 4.319, -2.29], [0.0, 10.797, -0.764], [0.0, 2.16, -0.764], [0.0, 6.478, -0.764], [4.319, 10.797, -0.764], [4.319, 2.16, -0.764], [4.319, 6.478, -0.764], [2.16, 6.478, 0.764], [2.16, 10.797, 0.764], [2.16, 2.16, 0.764], [6.478, 6.478, 0.764], [6.478, 10.797, 0.764], [6.478, 2.16, 0.764], [2.16, 8.638, 2.29], [2.16, 0.0, 2.29], [2.16, 4.319, 2.29], [6.478, 8.638, 2.29], [6.478, 0.0, 2.29], [6.478, 4.319, 2.29], [4.319, 4.319, 3.818], [4.319, 8.638, 3.818], [4.319, 0.0, 3.818], [0.0, 4.319, 3.818], [0.0, 8.638, 3.818], [0.0, 0.0, 3.818], [4.319, 6.478, 5.344], [4.319, 10.797, 5.344], [4.319, 2.16, 5.344], [0.0, 6.478, 5.344], [0.0, 10.797, 5.344], [0.0, 2.16, 5.344], [6.477, 2.256, 6.843], [6.49, 6.501, 6.803], [6.477, 10.939, 6.828], [2.177, 2.152, 6.896], [2.106, 6.487, 6.951], [2.164, 10.75, 6.965], [5.967, 8.706, 8.161], [6.59, 4.401, 8.363], [6.744, 0.098, 8.366], [2.103, 4.263, 8.484], [2.26, 0.002, 8.511], [1.695, 8.641, 8.599], [4.376, 5.015, 9.628], [4.007, 7.823, 9.715], [4.585, 0.118, 9.828], [0.157, 12.939, 10.2], [-0.012, 3.947, 10.134], [7.397, 8.129, 10.192], [1.269, 8.318, 11.336], [1.118, 1.834, 12.116], [5.39, 1.772, 12.015], [1.09, 11.051, 12.11], [5.402, 11.733, 12.077], [1.105, 5.563, 12.144], [5.388, 4.753, 12.13], [5.343, 8.381, 12.225], [7.64, 0.205, 13.093], [3.12, 3.454, 13.104], [7.673, 3.465, 13.044], [3.141, 0.228, 13.121], [3.37, 6.707, 13.128], [7.442, 6.756, 13.076], [7.457, 9.925, 13.136], [3.339, 9.957, 13.172], [1.065, 8.324, 14.574], [1.06, 11.54, 14.75], [1.067, 1.844, 14.745], [5.37, 1.849, 14.722], [1.06, 5.12, 14.756], [5.381, 11.59, 14.761], [5.383, 5.066, 14.757], [5.392, 8.327, 14.847], [3.916, 3.462, 15.383], [3.92, 0.233, 15.392], [8.255, 0.223, 15.39], [6.834, 0.237, 15.376], [6.842, 3.456, 15.359], [2.497, 3.483, 15.4], [8.257, 3.478, 15.376], [2.499, 0.214, 15.406], [8.248, 6.721, 15.385], [8.25, 9.94, 15.399], [2.524, 6.721, 15.389], [6.833, 6.7, 15.402], [6.829, 9.956, 15.421], [3.942, 6.699, 15.423], [2.517, 9.938, 15.402], [3.941, 9.955, 15.434], [5.381, 10.097, 16.948], [1.06, 9.79, 16.907], [5.376, 0.091, 16.923], [1.059, 0.375, 16.926], [5.378, 3.609, 16.917], [1.058, 3.325, 16.921], [5.379, 6.558, 16.94], [1.062, 6.869, 16.902], [3.14, 11.566, 16.932], [7.616, 11.572, 16.923], [3.29, 1.85, 16.922], [7.463, 1.849, 16.911], [3.141, 5.089, 16.928], [7.616, 5.088, 16.92], [3.282, 8.329, 16.936], [7.478, 8.327, 16.933], [6.817, 9.952, 18.428], [2.494, 9.946, 18.434], [6.814, 0.235, 18.427], [2.493, 0.231, 18.426], [6.813, 3.468, 18.415], [2.495, 3.472, 18.429], [6.817, 6.705, 18.431], [2.492, 6.712, 18.421], [3.933, 9.951, 18.441], [8.257, 9.946, 18.424], [3.935, 0.233, 18.426], [8.252, 0.232, 18.43], [3.934, 3.466, 18.429], [8.254, 3.469, 18.418], [3.935, 6.706, 18.429], [8.256, 6.711, 18.428], [5.374, 11.572, 19.218], [1.053, 11.567, 19.196], [5.373, 1.851, 19.197], [1.053, 1.851, 19.213], [5.374, 5.087, 19.214], [1.053, 5.092, 19.192], [5.374, 8.329, 19.2], [1.054, 8.329, 19.214], [3.211, 9.951, 20.701], [7.532, 9.953, 20.687], [3.211, 0.232, 20.688], [7.531, 0.232, 20.7], [3.211, 3.47, 20.698], [7.531, 3.468, 20.683], [3.211, 6.71, 20.682], [7.532, 6.71, 20.697], [1.77, 11.573, 21.466], [6.092, 11.572, 21.476], [1.772, 1.849, 21.474], [6.089, 1.851, 21.466], [1.771, 5.091, 21.459], [6.092, 5.087, 21.468], [1.773, 8.329, 21.47], [6.09, 8.333, 21.461], [4.649, 11.574, 21.476], [0.332, 11.572, 21.466], [4.65, 1.849, 21.466], [0.33, 1.851, 21.473], [4.648, 5.091, 21.468], [0.332, 5.088, 21.458], [4.65, 8.33, 21.461], [0.331, 8.333, 21.469], [3.211, 11.705, 22.979], [7.528, 11.438, 22.977], [3.209, 1.717, 22.978], [7.53, 1.984, 22.976], [3.211, 5.236, 22.968], [7.528, 4.948, 22.964], [3.209, 8.185, 22.968], [7.53, 8.473, 22.965], [0.981, 0.232, 22.976], [5.439, 0.234, 22.976], [1.127, 3.474, 22.967], [5.293, 3.471, 22.967], [0.975, 6.709, 22.964], [5.445, 6.711, 22.963], [1.126, 9.95, 22.968], [5.294, 9.948, 22.968]]}}, {"contact_face": "(001)", "contact_strains_percent": [6.6, 1.3], "area_angstrom2": 111.9, "formula": "C56As48Co14In42Sc59", "electron_barrier_eV": -0.68, "hole_barrier_eV": 0.93, "interface_energy_J_per_m2": -0.6, "rough_electron_barriers_at_the_semiconductors_upper_and_lower_faces_from_the_field_in_its_middle_eV": [-0.46, -0.91], "depth_of_the_deepest_atom_whose_bonding_differs_from_the_bulks_angstrom": 4.5, "k_mesh": [4, 2, 1], "largest_force_eV_per_angstrom": 0.079, "relaxation_settled": true, "thickest_mixed_layer_angstrom": 2.0, "contact_atoms": 129, "contact_atoms_over_3.6_angstrom_from_the_semiconductors": 99, "structure_from_the_learned_potential": {"lattice_angstrom": [[-8.638, 0.0, 0.0], [-4.319, -12.957, 0.0], [-0.489, -4.696, 37.442]], "species": ["C", "C", "C", "C", "C", "C", "C", "C", "C", "C", "C", "C", "C", "C", "Sc", "Sc", "Sc", "Sc", "Sc", "Sc", "Sc", "Sc", "Sc", "Sc", "Sc", "Sc", "Sc", "Sc", "As", "As", "As", "As", "As", "As", "Sc", "In", "Sc", "In", "In", "In", "In", "In", "As", "As", "As", "As", "As", "As", "In", "In", "In", "In", "In", "In", "As", "As", "As", "As", "As", "As", "In", "In", "In", "In", "In", "In", "As", "As", "As", "As", "As", "As", "In", "In", "In", "In", "In", "In", "As", "As", "As", "As", "As", "As", "In", "In", "In", "In", "In", "In", "As", "As", "As", "As", "As", "As", "In", "In", "In", "In", "In", "In", "As", "As", "As", "As", "As", "As", "In", "In", "In", "In", "In", "Sc", "In", "As", "As", "As", "As", "As", "As", "Sc", "Sc", "Sc", "Sc", "Sc", "Sc", "Sc", "Sc", "Sc", "Sc", "Sc", "Sc", "Sc", "Sc", "C", "C", "C", "C", "C", "C", "C", "C", "C", "C", "C", "C", "C", "C", "Co", "Co", "Co", "Co", "Co", "Co", "Co", "Sc", "Sc", "Sc", "Sc", "Sc", "Sc", "Sc", "C", "C", "C", "C", "C", "C", "C", "C", "C", "C", "C", "C", "C", "C", "Sc", "Sc", "Sc", "Sc", "Sc", "Sc", "Sc", "Sc", "Sc", "Sc", "Sc", "Sc", "Sc", "Sc", "C", "C", "C", "C", "C", "C", "C", "C", "C", "C", "C", "C", "C", "C", "Co", "Co", "Co", "Co", "Co", "Co", "Co", "Sc", "Sc", "Sc", "Sc", "Sc", "Sc", "Sc"], "cartesian_positions_angstrom": [[-4.009, -11.437, -13.696], [-8.031, -5.269, -13.682], [-4.964, -3.432, -13.66], [-9.563, -9.598, -13.685], [-8.755, -10.833, -13.674], [-6.443, -7.762, -13.685], [-11.805, -12.663, -13.647], [-5.794, -2.196, -13.633], [-8.881, -4.065, -13.644], [-2.776, -0.35, -13.641], [-5.581, -8.939, -13.676], [-3.306, -5.883, -13.65], [-2.516, -7.128, -13.654], [-1.92, -1.555, -13.62], [-8.773, -7.446, -13.194], [-6.409, -11.106, -13.205], [-5.65, -5.61, -13.142], [-3.288, -9.281, -13.111], [-2.556, -3.726, -13.062], [-5.165, -0.037, -13.047], [-8.183, -1.896, -13.007], [-5.329, -2.928, -11.487], [-12.478, -11.992, -11.5], [-9.152, -10.133, -11.489], [-8.302, -4.767, -11.441], [-2.867, -6.529, -11.453], [-2.336, -0.839, -11.423], [-6.075, -8.341, -11.406], [-6.613, -10.984, -10.679], [-8.814, -7.445, -10.637], [-5.521, -5.62, -10.553], [-11.809, -9.432, -10.435], [-2.166, -3.548, -10.392], [-5.731, -0.297, -10.341], [-8.045, -1.876, -9.65], [-5.343, -12.59, -8.741], [-11.022, -11.325, -8.612], [-4.054, -4.39, -8.551], [-8.3, -4.49, -8.414], [-4.868, -8.503, -8.405], [-3.816, -0.205, -8.342], [-7.818, -8.515, -8.409], [-8.614, -6.535, -6.829], [-8.604, -2.049, -7.011], [-4.255, -6.438, -6.903], [-4.328, -2.31, -6.895], [-8.732, -10.783, -7.12], [-4.4, -10.732, -6.951], [-6.478, -10.797, -5.344], [-6.478, -6.478, -5.344], [-10.797, -10.797, -5.344], [-2.16, -6.478, -5.344], [-2.16, -2.16, -5.344], [-6.478, -2.16, -5.344], [-6.478, -8.638, -3.818], [-6.478, -4.319, -3.818], [-10.797, -8.638, -3.818], [-2.16, -4.319, -3.818], [-2.16, 0.0, -3.818], [-6.478, 0.0, -3.818], [0.0, 0.0, -2.29], [-4.319, -8.638, -2.29], [-4.319, 0.0, -2.29], [-8.638, -8.638, -2.29], [-8.638, -4.319, -2.29], [-4.319, -4.319, -2.29], [-4.319, -10.797, -0.764], [-4.319, -6.478, -0.764], [-8.638, -10.797, -0.764], [-8.638, -6.478, -0.764], [-8.638, -2.16, -0.764], [-4.319, -2.16, -0.764], [-6.478, -2.16, 0.764], [-10.797, -10.797, 0.764], [-2.16, -2.16, 0.764], [-6.478, -10.797, 0.764], [-6.478, -6.478, 0.764], [-10.797, -6.478, 0.764], [-6.478, 0.0, 2.29], [-10.797, -8.638, 2.29], [-2.16, 0.0, 2.29], [-6.478, -8.638, 2.29], [-6.478, -4.319, 2.29], [-2.16, -4.319, 2.29], [-4.319, -4.319, 3.818], [-4.319, 0.0, 3.818], [-8.638, -4.319, 3.818], [0.0, 0.0, 3.818], [-4.319, -8.638, 3.818], [-8.638, -8.638, 3.818], [-4.319, -2.16, 5.344], [-8.638, -10.797, 5.344], [-8.638, -2.16, 5.344], [-4.319, -10.797, 5.344], [-4.319, -6.478, 5.344], [-8.638, -6.478, 5.344], [-2.182, -6.4, 6.807], [-2.144, -2.087, 6.898], [-6.449, -6.498, 6.833], [-6.489, -2.062, 6.889], [-10.788, -10.923, 6.761], [-6.486, -10.909, 6.951], [-6.447, -8.664, 8.376], [-10.764, -8.654, 8.271], [-2.139, -4.269, 8.407], [-6.427, -4.329, 8.384], [-11.309, -12.892, 8.467], [-2.255, -0.073, 8.647], [-8.611, -4.988, 9.724], [-4.657, -0.012, 9.798], [-8.575, -7.896, 9.721], [-4.28, -4.252, 9.954], [-4.375, -8.383, 9.997], [-10.828, -10.652, 10.039], [-1.867, -0.035, 11.379], [-4.863, -2.043, 11.771], [-4.015, -11.175, 11.84], [-9.288, -9.338, 11.91], [-2.886, -5.679, 11.948], [-6.068, -7.392, 12.033], [-8.22, -3.808, 12.022], [-8.719, -6.551, 12.772], [-7.849, -1.137, 12.794], [-2.326, -3.01, 12.816], [-9.223, -12.098, 12.82], [-3.285, -8.342, 12.829], [-5.559, -4.772, 12.861], [-6.392, -10.089, 12.852], [-2.152, -0.097, 14.37], [-5.179, -1.968, 14.428], [-12.122, -11.2, 14.44], [-9.071, -9.323, 14.513], [-2.836, -5.655, 14.544], [-8.335, -3.839, 14.566], [-5.945, -7.474, 14.59], [-8.442, -0.434, 14.967], [-2.871, -2.268, 15.009], [-9.699, -11.52, 15.0], [-7.594, -1.643, 15.0], [-5.832, -10.87, 15.008], [-8.855, -12.747, 14.995], [-11.393, -9.035, 15.041], [-8.293, -7.177, 15.066], [-2.046, -3.488, 15.05], [-9.115, -5.983, 15.069], [-5.977, -4.109, 15.069], [-3.569, -7.813, 15.075], [-5.159, -5.325, 15.089], [-6.67, -9.654, 15.06], [-7.475, -8.441, 16.529], [-10.541, -10.295, 16.494], [-4.986, -12.139, 16.457], [-6.786, -2.858, 16.498], [-3.71, -1.012, 16.466], [-9.918, -4.73, 16.532], [-4.351, -6.569, 16.548], [-7.756, -11.222, 16.472], [-6.504, -0.105, 16.454], [-0.954, -1.934, 16.49], [-7.139, -5.65, 16.578], [-4.036, -3.785, 16.535], [-10.246, -7.51, 16.559], [-4.683, -9.369, 16.52], [-6.625, -9.676, 17.933], [-9.7, -11.523, 17.914], [-8.455, -0.402, 17.902], [-5.985, -4.096, 17.944], [-2.894, -2.247, 17.927], [-9.088, -5.96, 17.956], [-3.539, -7.82, 17.953], [-8.287, -7.201, 17.956], [-11.372, -9.058, 17.944], [-5.816, -10.904, 17.922], [-7.646, -1.628, 17.911], [-8.889, -12.744, 17.914], [-2.094, -3.48, 17.941], [-5.185, -5.336, 17.956], [-8.99, -9.364, 18.681], [-12.072, -11.213, 18.667], [-2.199, -0.098, 18.665], [-8.369, -3.795, 18.676], [-5.275, -1.942, 18.671], [-2.817, -5.651, 18.699], [-5.902, -7.512, 18.689], [-6.2, -10.279, 20.142], [-9.298, -12.13, 20.134], [-8.057, -1.026, 20.121], [-5.604, -4.731, 20.148], [-2.51, -2.879, 20.149], [-8.677, -6.58, 20.158], [-3.118, -8.43, 20.152], [-8.573, -9.961, 20.888], [-11.656, -11.819, 20.872], [-1.789, -0.71, 20.869], [-7.972, -4.421, 20.891], [-4.89, -2.571, 20.875], [-2.411, -6.267, 20.907], [-5.488, -8.115, 20.895], [-6.911, -12.434, 20.87], [-5.695, -1.335, 20.872], [-8.774, -3.191, 20.882], [-6.296, -6.888, 20.901], [-3.221, -5.04, 20.903], [-9.376, -8.732, 20.9], [-3.823, -10.582, 20.877], [-7.729, -11.193, 22.286], [-6.536, -0.11, 22.298], [-0.939, -1.937, 22.284], [-7.132, -5.652, 22.344], [-4.099, -3.824, 22.312], [-10.202, -7.496, 22.347], [-4.634, -9.34, 22.316], [-3.756, -1.024, 22.258], [-6.841, -2.882, 22.306], [-9.915, -4.746, 22.335], [-7.428, -8.413, 22.334], [-4.357, -6.579, 22.341], [-10.526, -10.276, 22.302], [-4.952, -12.127, 22.278]]}, "structure_relaxed_in_r2scan": {"lattice_angstrom": [[-8.638, 0.0, 0.0], [-4.319, -12.957, 0.0], [-0.495, -4.705, 37.453]], "species": ["C", "C", "C", "C", "C", "C", "C", "C", "C", "C", "C", "C", "C", "C", "Sc", "Sc", "Sc", "Sc", "Sc", "Sc", "Sc", "Sc", "Sc", "Sc", "Sc", "Sc", "Sc", "Sc", "As", "As", "As", "As", "As", "As", "Sc", "In", "Sc", "In", "In", "In", "In", "In", "As", "As", "As", "As", "As", "As", "In", "In", "In", "In", "In", "In", "As", "As", "As", "As", "As", "As", "In", "In", "In", "In", "In", "In", "As", "As", "As", "As", "As", "As", "In", "In", "In", "In", "In", "In", "As", "As", "As", "As", "As", "As", "In", "In", "In", "In", "In", "In", "As", "As", "As", "As", "As", "As", "In", "In", "In", "In", "In", "In", "As", "As", "As", "As", "As", "As", "In", "In", "In", "In", "In", "Sc", "In", "As", "As", "As", "As", "As", "As", "Sc", "Sc", "Sc", "Sc", "Sc", "Sc", "Sc", "Sc", "Sc", "Sc", "Sc", "Sc", "Sc", "Sc", "C", "C", "C", "C", "C", "C", "C", "C", "C", "C", "C", "C", "C", "C", "Co", "Co", "Co", "Co", "Co", "Co", "Co", "Sc", "Sc", "Sc", "Sc", "Sc", "Sc", "Sc", "C", "C", "C", "C", "C", "C", "C", "C", "C", "C", "C", "C", "C", "C", "Sc", "Sc", "Sc", "Sc", "Sc", "Sc", "Sc", "Sc", "Sc", "Sc", "Sc", "Sc", "Sc", "Sc", "C", "C", "C", "C", "C", "C", "C", "C", "C", "C", "C", "C", "C", "C", "Co", "Co", "Co", "Co", "Co", "Co", "Co", "Sc", "Sc", "Sc", "Sc", "Sc", "Sc", "Sc"], "cartesian_positions_angstrom": [[-4.019, -11.451, -13.692], [-8.04, -5.254, -13.682], [-4.972, -3.407, -13.666], [-9.565, -9.606, -13.698], [-8.735, -10.799, -13.678], [-6.436, -7.755, -13.686], [-11.796, -12.637, -13.647], [-5.782, -2.186, -13.639], [-8.878, -4.065, -13.642], [-2.765, -0.351, -13.64], [-5.591, -8.926, -13.678], [-3.304, -5.896, -13.662], [-2.502, -7.11, -13.672], [-1.938, -1.557, -13.623], [-8.761, -7.431, -13.2], [-6.395, -11.098, -13.184], [-5.649, -5.589, -13.152], [-3.286, -9.289, -13.123], [-2.57, -3.726, -13.063], [-5.168, -0.021, -13.046], [-8.185, -1.885, -12.971], [-5.377, -2.908, -11.492], [-12.451, -12.016, -11.487], [-9.142, -10.098, -11.493], [-8.326, -4.748, -11.443], [-2.857, -6.549, -11.478], [-2.329, -0.858, -11.449], [-6.063, -8.31, -11.433], [-6.649, -10.944, -10.639], [-8.795, -7.442, -10.638], [-5.475, -5.609, -10.553], [-11.792, -9.467, -10.439], [-2.138, -3.562, -10.383], [-5.741, -0.325, -10.333], [-8.108, -1.889, -9.676], [-5.308, -12.531, -8.776], [-11.038, -11.31, -8.608], [-4.044, -4.377, -8.552], [-8.318, -4.501, -8.399], [-4.867, -8.497, -8.447], [-3.783, -0.172, -8.342], [-7.798, -8.527, -8.424], [-8.621, -6.547, -6.811], [-8.61, -2.074, -6.963], [-4.25, -6.44, -6.886], [-4.329, -2.294, -6.873], [-8.727, -10.772, -7.092], [-4.386, -10.704, -6.912], [-6.478, -10.797, -5.344], [-6.478, -6.478, -5.344], [-10.797, -10.797, -5.344], [-2.16, -6.478, -5.344], [-2.16, -2.16, -5.344], [-6.478, -2.16, -5.344], [-6.478, -8.638, -3.818], [-6.478, -4.319, -3.818], [-10.797, -8.638, -3.818], [-2.16, -4.319, -3.818], [-2.16, 0.0, -3.818], [-6.478, 0.0, -3.818], [0.0, 0.0, -2.29], [-4.319, -8.638, -2.29], [-4.319, 0.0, -2.29], [-8.638, -8.638, -2.29], [-8.638, -4.319, -2.29], [-4.319, -4.319, -2.29], [-4.319, -10.797, -0.764], [-4.319, -6.478, -0.764], [-8.638, -10.797, -0.764], [-8.638, -6.478, -0.764], [-8.638, -2.16, -0.764], [-4.319, -2.16, -0.764], [-6.478, -2.16, 0.764], [-10.797, -10.797, 0.764], [-2.16, -2.16, 0.764], [-6.478, -10.797, 0.764], [-6.478, -6.478, 0.764], [-10.797, -6.478, 0.764], [-6.478, 0.0, 2.29], [-10.797, -8.638, 2.29], [-2.16, 0.0, 2.29], [-6.478, -8.638, 2.29], [-6.478, -4.319, 2.29], [-2.16, -4.319, 2.29], [-4.319, -4.319, 3.818], [-4.319, 0.0, 3.818], [-8.638, -4.319, 3.818], [0.0, 0.0, 3.818], [-4.319, -8.638, 3.818], [-8.638, -8.638, 3.818], [-4.319, -2.16, 5.344], [-8.638, -10.797, 5.344], [-8.638, -2.16, 5.344], [-4.319, -10.797, 5.344], [-4.319, -6.478, 5.344], [-8.638, -6.478, 5.344], [-2.184, -6.405, 6.824], [-2.142, -2.065, 6.905], [-6.447, -6.479, 6.855], [-6.484, -2.051, 6.919], [-10.786, -10.914, 6.773], [-6.488, -10.894, 6.972], [-6.402, -8.64, 8.378], [-10.698, -8.653, 8.194], [-2.141, -4.259, 8.369], [-6.439, -4.318, 8.387], [-11.33, -12.876, 8.452], [-2.265, -0.061, 8.641], [-8.642, -5.005, 9.751], [-4.663, 0.077, 9.806], [-8.556, -7.912, 9.749], [-4.264, -4.193, 9.949], [-4.335, -8.37, 10.038], [-10.861, -10.581, 10.054], [-1.915, -0.032, 11.43], [-4.909, -2.048, 11.789], [-3.955, -11.303, 11.882], [-9.296, -9.35, 11.92], [-2.93, -5.676, 11.937], [-6.11, -7.384, 12.023], [-8.244, -3.804, 12.029], [-8.728, -6.561, 12.813], [-7.884, -1.139, 12.816], [-2.345, -2.99, 12.825], [-9.228, -12.118, 12.8], [-3.275, -8.374, 12.841], [-5.576, -4.798, 12.869], [-6.368, -10.122, 12.869], [-2.158, -0.098, 14.388], [-5.2, -1.965, 14.442], [-12.107, -11.224, 14.459], [-9.059, -9.336, 14.523], [-2.839, -5.668, 14.545], [-8.339, -3.844, 14.571], [-5.946, -7.483, 14.587], [-8.449, -0.465, 14.985], [-2.879, -2.294, 15.014], [-9.693, -11.537, 14.999], [-7.604, -1.656, 15.028], [-5.832, -10.865, 15.019], [-8.854, -12.739, 14.998], [-11.392, -9.033, 15.05], [-8.301, -7.18, 15.074], [-2.065, -3.495, 15.058], [-9.119, -5.999, 15.073], [-5.982, -4.129, 15.08], [-3.579, -7.84, 15.073], [-5.166, -5.323, 15.095], [-6.665, -9.666, 15.069], [-7.476, -8.449, 16.528], [-10.54, -10.297, 16.493], [-4.985, -12.144, 16.469], [-6.801, -2.871, 16.505], [-3.716, -1.02, 16.467], [-9.916, -4.726, 16.523], [-4.362, -6.578, 16.541], [-7.754, -11.22, 16.486], [-6.503, -0.109, 16.47], [-0.954, -1.944, 16.5], [-7.143, -5.656, 16.581], [-4.044, -3.792, 16.541], [-10.24, -7.51, 16.561], [-4.676, -9.367, 16.525], [-6.616, -9.674, 17.934], [-9.698, -11.526, 17.913], [-8.451, -0.408, 17.911], [-5.99, -4.106, 17.954], [-2.902, -2.255, 17.927], [-9.088, -5.96, 17.96], [-3.536, -7.822, 17.955], [-8.289, -7.208, 17.96], [-11.371, -9.061, 17.948], [-5.816, -10.907, 17.924], [-7.649, -1.638, 17.918], [-8.893, -12.752, 17.912], [-2.1, -3.49, 17.939], [-5.188, -5.348, 17.96], [-8.996, -9.364, 18.691], [-12.072, -11.214, 18.676], [-2.197, -0.103, 18.674], [-8.368, -3.801, 18.688], [-5.277, -1.95, 18.681], [-2.818, -5.654, 18.705], [-5.905, -7.512, 18.699], [-6.203, -10.283, 20.144], [-9.294, -12.133, 20.136], [-8.06, -1.027, 20.132], [-5.603, -4.733, 20.157], [-2.509, -2.882, 20.145], [-8.681, -6.581, 20.154], [-3.119, -8.433, 20.159], [-8.581, -9.968, 20.9], [-11.663, -11.825, 20.886], [-1.793, -0.72, 20.877], [-7.979, -4.427, 20.909], [-4.892, -2.577, 20.891], [-2.421, -6.274, 20.922], [-5.498, -8.12, 20.913], [-6.914, -12.438, 20.876], [-5.69, -1.336, 20.886], [-8.774, -3.193, 20.898], [-6.299, -6.891, 20.918], [-3.219, -5.042, 20.917], [-9.383, -8.736, 20.911], [-3.828, -10.588, 20.889], [-7.735, -11.194, 22.304], [-6.527, -0.11, 22.315], [-0.969, -1.959, 22.306], [-7.145, -5.656, 22.362], [-4.072, -3.82, 22.335], [-10.208, -7.503, 22.366], [-4.653, -9.347, 22.333], [-3.746, -1.027, 22.272], [-6.84, -2.882, 22.31], [-9.915, -4.75, 22.349], [-7.439, -8.412, 22.343], [-4.36, -6.579, 22.351], [-10.527, -10.281, 22.312], [-4.958, -12.134, 22.29]]}}], "notes_on_the_results": {"notes": ["in cells 1, 2 and 3 the two interfaces together are rich in the semiconductor's anions, as the search could choose among a face's endings and add atoms; a real contact with fewer to draw on could have another barrier", "at electron barriers under 0.11 eV the Fermi level is inside r²SCAN's own conduction band, whose electrons may hold the barrier up", "in 2 of its 3 cells the two crystals have mixed, so the interface isn't abrupt: the barrier there is that of the mixed layer found, and not of the contact's own crystal and face, and the interface energy includes the heat of that reaction, as far as this thin cell and short search let it go", "the search could add or remove atoms at the chemical potentials given, as if from a reservoir, and the interface energy includes what that gained; had the two crystals been their only source, with pure elements left over, the same cells would give 1.04 J/m², or less if those elements reacted in turn"]}, "run_times": ["structure search with the learned potential PET-MAD, 4 runs (153 to 244 atoms): 1,272 to 2,159 s each on 16 vCPUs (AMD EPYC).", "r²SCAN relaxation in our DFT code, 3 runs (219 to 244 atoms): 226 to 981 s each on 60 vCPUs (AMD EPYC, Intel Xeon).", "r²SCAN single point in our DFT code (244 atoms): 1,095 s on 60 vCPUs (Intel Xeon).", "r²SCAN single point in our DFT code, 2 runs (219 to 238 atoms): 214 to 218 s each on 60 vCPUs (AMD EPYC)."]}